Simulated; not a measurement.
{"formula": "Nb2CSb", "space_group": "P6_3/mmc", "property": "relaxed structure and formation energy", "method": {"name": "r²SCAN", "program": "dft", "known_error": "On compounds other than oxides and halides in our tests, it missed measured formation enthalpies by 0.06 eV per atom and volumes by 1.6% on average. Its competing phases and elements may have used any of our builds. Put on one zero, their energies agreed within 0.13 meV per atom in nine of ten, but about one magnetic run in fifty ended in another state."}, "notes": ["A learned potential took the relaxation's first steps, and DFT finished it. No distortion of lower symmetry was looked for, except any that an order of spins or orbitals brings, so the crystal may be unstable against one.", "The values with spin–orbit coupling rest on a further run, with no atom moved. All the others leave it out.", "The hull is built from a list of measured and predicted phases of these elements, in the same method. Most of those were relaxed by a learned potential and then loosely by DFT, which in a few left the potential's cell as it was.", "In our tests the cohesive energies of 22 transition metals missed by 0.4 eV per atom on average, and a compound carries its elements' errors in proportion.", "The states at the Fermi level are averaged over about 0.1 eV.", "Our list of phases has no other structure of this formula, so none was compared."], "values": {"formation_energy_eV_per_atom": -0.476, "energy_above_hull_meV_per_atom": 65, "cohesive_energy_eV_per_atom": 6.23, "band_gap_eV": 0.0, "states_at_fermi_level_per_eV_per_atom": 0.52, "unenhanced_sommerfeld_coefficient_mJ_per_K2_per_mol_of_atoms": 1.23, "density_g_per_cm3": 8.31, "volume_Å3_per_atom": 15.97, "magnetic_order": "none", "formation_energy_with_spin_orbit_eV_per_atom": -0.477, "band_gap_with_spin_orbit_eV": 0.0, "states_at_fermi_level_with_spin_orbit_per_eV_per_atom": 0.49, "dimensions_of_bonding": 3, "is_polar": false, "nearest_neighbours_Å": {"Nb–C": 2.24, "Nb–Sb": 2.89}, "neighbours": {"Nb": "3 C at 2.24 Å, 3 Sb at 2.89 Å and 9 Nb (3 at 2.92 and 6 at 3.39 Å)", "C": "6 Nb at 2.24 Å [CNb₆ octahedron, angles 82 to 98°]", "Sb": "6 Nb at 2.89 Å and 6 Sb at 3.39 Å"}, "lowest_mixture_of_other_formulas": [{"formula": "Nb6C5", "space_group": "P3_112", "share_of_atoms": 0.55, "formation_energy_eV_per_atom": -0.702, "structure_is_by_analogy": true}, {"formula": "NbSb2", "space_group": "C2/m", "share_of_atoms": 0.225, "formation_energy_eV_per_atom": -0.319, "structure_is_from": "the Materials Project"}, {"formula": "Nb5Sb4", "space_group": "I4/m", "share_of_atoms": 0.225, "formation_energy_eV_per_atom": -0.367, "structure_is_from": "the Materials Project"}], "energy_above_that_mixture_meV_per_atom": 65}, "structure": {"cell": {"a": 3.386, "c": 12.871}, "sites": [["Nb", "4f", "1/3", "2/3", 0.5842], ["C", "2a", 0, 0, 0], ["Sb", "2c", "1/3", "2/3", 0.25]], "relaxed_in": "r²SCAN", "before_relaxation": {"source": "a calculated one from the Open Quantum Materials Database", "space_group": "P6_3/mmc", "cell": {"a": 3.36, "c": 13.187}, "sites": [["Nb", "4f", "1/3", "2/3", 0.5848], ["C", "2a", 0, 0, 0], ["Sb", "2c", "1/3", "2/3", 0.25]]}}, "notes_on_the_results": {"notes": ["Through its 3 C, Nb shares edges with 3 Nb, and corners with 9 Nb (Nb–C–Nb 98 to 180°). That count leaves out Sb.", "The formation energy is relative to bcc Nb, graphite and rhombohedral Sb.", "The relaxed crystal is itself among the listed phases, one built by analogy with a form of Nb₂CAs.", "No lower state came from starting with parallel or opposed spins."]}, "run_times": {"relaxation_and_ground_state": ["The learned potential PET-MAD, first guess at the structure, which DFT may not use (8 atoms): 14 s on 4 vCPUs (AMD EPYC).", "r²SCAN single point, 10 runs (8 atoms): from 8 s (363 k-points, light settings) to 18 s (363 k-points, spin-polarised, light settings) on 4 vCPUs (Intel Xeon), summing to 2.2 min.", "r²SCAN single point, 2 runs (16 atoms, 162 k-points, spin-polarised, light settings): 11 s each on 16 vCPUs (Intel Xeon).", "r²SCAN relaxation (8 atoms, 363 k-points, 5 steps): 16 s on 4 vCPUs (Intel Xeon).", "r²SCAN single point with band energies (8 atoms, 432 k-points, bands at 144 k-points): 17 s on 4 vCPUs (Intel Xeon).", "r²SCAN single point with density of states (8 atoms, 243 k-points, 1,944-point k-mesh for the density of states): 14 s on 4 vCPUs (Intel Xeon).", "r²SCAN+SOC single point with density of states (8 atoms, 243 k-points, 1,944-point k-mesh for the density of states): 26 s on 16 vCPUs (Intel Xeon).", "Together these used 26 vCPU-minutes."]}}